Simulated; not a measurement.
{"formula": "Sr3AlBi3", "space_group": "Cmce", "property": "relaxed structure and formation energy", "method": {"name": "r²SCAN+rVV10", "program": "dft"}, "notes": ["A learned potential took the relaxation's first steps, and DFT finished it. No distortion of lower symmetry was looked for, except any that an order of spins or orbitals brings, so the crystal may be unstable against one.", "The values with spin–orbit coupling rest on a further run, with no atom moved. All the others leave it out. In our tests on four compounds of Pb, formation energies lay 0.12 eV per atom below measured enthalpies on average without the coupling, and 0.03 below with it.", "The hull is built from a list of measured and predicted phases of these elements, in the same method. Most of those were relaxed by a learned potential and then loosely by DFT, which in a few left the potential's cell as it was.", "Without spin–orbit coupling, which lowers free atoms of Tl, Pb, Bi and Po, the cohesive energy is too high.", "A label such as Sr1 counts that element's sites, in the structure's order.", "The formation energy is relative to fcc Sr (ferromagnetic in r²SCAN+rVV10, unlike the real metal; the moments lower that metal by about 8 meV per Sr atom), fcc Al and rhombohedral Bi.", "Our list of phases has no other structure of this formula, so none was compared.", "Its band edges weren't searched for again with spin–orbit coupling, so its gap with that may be too wide. Its two gaps alone don't show whether spin–orbit coupling has inverted the bands.", "Without spin–orbit coupling, the gap in r²SCAN+rVV10 of a compound of Pb, Bi or Po can be far wider than the real one, as it is in PbTe and Bi₂Te₃.", "With spin–orbit coupling a gap in r²SCAN+rVV10 is usually too narrow, unless the bands are inverted, so it needn't be nearer the real one than the gap without."], "caution": "Some of these results are doubtful; see the notes after them.", "structure": {"cell": {"a": 20.786, "b": 7.015, "c": 13.757}, "sites": [["Sr", "8f", 0, 0.1924, 0.1441], ["Sr", "16g", 0.1755, 0.1995, 0.8716], ["Al", "8d", 0.4135, 0, 0], ["Bi", "8f", 0, 0.2143, 0.3897], ["Bi", "16g", 0.1612, 0.2146, 0.6242]], "relaxed_in": "r²SCAN+rVV10", "before_relaxation": {"source": "a calculated one from the Alexandria database", "space_group": "Cmce", "cell": {"a": 21.059, "b": 7.092, "c": 13.91}, "sites": [["Sr", "8f", 0, 0.1938, 0.1427], ["Sr", "16g", 0.1757, 0.2006, 0.8729], ["Al", "8d", 0.4135, 0, 0], ["Bi", "8f", 0, 0.2136, 0.3886], ["Bi", "16g", 0.1612, 0.2153, 0.6252]]}}, "values": {"formation_energy_eV_per_atom": -0.906, "energy_above_hull_meV_per_atom": 0, "cohesive_energy_eV_per_atom": 3.37, "band_gap_eV": 0.61, "gap_is_direct": true, "least_direct_gap_eV": 0.61, "density_g_per_cm3": 6.07, "volume_Å3_per_atom": 35.82, "magnetic_order": "none", "formation_energy_with_spin_orbit_eV_per_atom": -0.882, "band_gap_with_spin_orbit_eV": 0.09, "least_direct_gap_with_spin_orbit_eV": 0.09, "dimensions_of_bonding": 3, "is_polar": false, "nearest_neighbours_Å": {"Al–Bi": 2.76, "Sr–Al": 3.31, "Sr–Bi": 3.38}, "neighbours": {"Sr1": "6 Bi at 3.38 to 3.69 Å and 2 Al at 3.44 Å", "Sr2": "1 Al at 3.31 Å and 6 Bi at 3.40 to 3.71 Å", "Al": "4 Bi (2 at 2.76 and 2 at 2.79 Å) and 4 Sr (2 at 3.31 and 2 at 3.44 Å)", "Bi1": "2 Al at 2.79 Å (80° apart) and 6 Sr at 3.38 to 3.71 Å", "Bi2": "1 Al at 2.76 Å and 6 Sr at 3.40 to 3.63 Å"}, "shortest_distances_of_other_pairs_Å": {"Al–Al": 3.6}, "lowest_mixture_of_other_formulas": [{"formula": "Sr11Bi10", "space_group": "I4/mmm", "share_of_atoms": 0.562, "formation_energy_eV_per_atom": -1.06, "structure_is_from": "the Materials Project"}, {"formula": "Sr5Al2Bi6", "space_group": "Pbam", "share_of_atoms": 0.348, "formation_energy_eV_per_atom": -0.82, "structure_is_by_analogy": true}, {"formula": "Al", "share_of_atoms": 0.089}], "energy_above_that_mixture_meV_per_atom": -24}, "notes_on_the_results": {"notes": ["With a gap as narrow as this crystal's, r²SCAN+rVV10 can put the wrong valley lowest, as it does in Ge.", "The relaxed crystal is itself among the listed phases, one built by analogy with a form of Sr₃AlSb₃.", "No moments survive from a start with parallel spins.", "The band gap is direct, at Γ."], "on_the_method": {"known_error": "On compounds with a large volume per atom in our tests, it missed measured formation enthalpies by 0.06 eV per atom and volumes by 1.7% on average. Its competing phases and elements may have used any of our builds. Put on one zero, their energies agreed within 0.13 meV per atom in nine of ten, but about one magnetic run in fifty ended in another state."}}, "run_times": {"relaxation_and_ground_state": ["The learned potential PET-MAD, first guess at the structure, which DFT may not use (28 atoms): 15 s on 4 vCPUs (AMD EPYC).", "r²SCAN+rVV10 single point (28 atoms, 12 k-points, spin-polarised): 14 s on 16 vCPUs (AMD EPYC).", "r²SCAN+rVV10 single point (28 atoms, 12 k-points): 23 s on 4 vCPUs (AMD EPYC).", "r²SCAN+rVV10 relaxation, 2 runs (28 atoms): 13 s (48 k-points, 2 steps) and 33 s (24 k-points, 6 steps) on 16 vCPUs (AMD EPYC).", "r²SCAN+rVV10 single point with band energies, 2 runs (28 atoms, 45 k-points): 28 s (bands at 4 k-points) and 55 s (bands at 49 k-points) on 16 vCPUs.", "r²SCAN+rVV10+SOC single point with band energies (28 atoms, 12 k-points, bands at 8 k-points): 40 s on 16 vCPUs (AMD EPYC).", "Together these used 51 vCPU-minutes."]}}